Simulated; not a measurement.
{"formula": "YCoRh2Ga4", "space_group": "R-3m", "property": "electric field gradients and quadrupole couplings", "method": {"name": "r²SCAN", "program": "dft", "known_error": "In our tests on 74 crystals, none a known magnet or with a U, 83 quadrupole couplings lay typically 10% from the measured ones, but small ones can be far off, and in four salts with nearly degenerate d orbitals Fe's Mössbauer splittings were mostly 1.6 to 3 times too large."}, "notes": ["The gradients are for atoms at rest. Vzz is the tensor's principal value of largest size. A coupling is the size of eQVzz/h, for the isotope's tabulated quadrupole moment Q (Stone, IAEA, INDC(NDS)-0833, 2021). A site's number counts its element's sites in the structure's order.", "The gradients are those of the magnetic state, whose order, uneven filling of the orbitals or slight distortion can give a site a gradient or an asymmetry that the structure's symmetry forbids. Where it makes a site's atoms differ, the largest is given. An NQR line leaves out the hyperfine field of that order, which would split it.", "The remaining notes are on the crystal's structure and ground state.", "r²SCAN puts the magnetic metals Cr, Fe and Co too low in energy beside many of their compounds, so one that has been made can seem unstable, most of all where that element is among its competing phases.", "A non-collinear magnetic order, of which none was calculated, may be lower.", "r²SCAN can give a metal moments that are too large, or that the real one lacks, and can choose the wrong order."], "caution": "Some of these results are doubtful; see the notes after them.", "values": {"sites": {"Y": {"Vzz_1e21_V_per_m2": 2.03, "asymmetry": 0.06}, "Co": {"Vzz_1e21_V_per_m2": -0.69, "asymmetry": 0.73, "isotope": "59Co", "quadrupole_coupling_size_MHz": 7.02, "highest_NQR_line_MHz": 1.42}, "Rh": {"Vzz_1e21_V_per_m2": -1.56, "asymmetry": 0.11}, "Ga1": {"Vzz_1e21_V_per_m2": 2.7, "asymmetry": 0.12, "Vzz_axis": "along c (towards a neighbouring Rh)", "isotope": "69Ga", "quadrupole_coupling_size_MHz": 11.2, "highest_NQR_line_MHz": 5.61}, "Ga2": {"Vzz_1e21_V_per_m2": 0.64, "asymmetry": 0.58, "Vzz_axis": "along c (towards a neighbouring Co)", "isotope": "69Ga", "quadrupole_coupling_size_MHz": 2.65, "highest_NQR_line_MHz": 1.4}}}, "structure": {"cell": {"a": 4.149, "c": 25.545}, "sites": [["Y", "3a", 0, 0, 0], ["Co", "3b", 0, 0, 0.5], ["Rh", "6c", 0, 0, 0.2346], ["Ga", "6c", 0, 0, 0.1341], ["Ga", "6c", 0, 0, 0.4024]], "relaxed_in": "r²SCAN", "starting_structure": "a calculated one from the Alexandria database"}, "ground_state": {"method": "r²SCAN", "program": "dft", "energy_above_hull_meV_per_atom": 83, "magnetic_order": "antiferromagnetic"}, "notes_on_the_results": {"notes": ["At Ga2, a coarser mesh of k-points changes the gradient by 6%.", "By Löwdin's projections, Ga1's p orbital along the axis of Vzz holds 0.71 electrons, and the two across it 0.77 each on average; Ga2's p orbital along the axis of Vzz holds 0.80 electrons, and the two across it 0.75 each on average. These counts move charge from anions to cations, so they compare only between sites with like neighbours, and to about 0.03 electron. In our tests an imbalance of under 0.2 electron followed the gradient poorly.", "At Y, Co and Rh, a coarser mesh of k-points may change the gradient by up to a quarter, or by 0.04 × 10²¹ V/m² where it is small."]}, "run_times": {"this_property": ["r²SCAN single point with electric field gradients, 2 runs (16 atoms, spin-polarised): 67 s (336 k-points) and 2.0 min (756 k-points) on 16 vCPUs (AMD EPYC).", "r²SCAN single point (16 atoms, 336 k-points, spin-polarised): 94 s on 16 vCPUs (Intel Xeon).", "Together these used 75 vCPU-minutes."]}}